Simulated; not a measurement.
{"material": "amorphous Ga₀.₅Hf₀.₅O₁.₅N₀.₁₇ on GaN", "family": "amorphous insulators on GaN and silicon carbide", "design": {"channel": "GaN", "host": "Hf", "guest": "Ga", "share": 0.5, "nitrogen": 0.1}, "what": "band alignment of amorphous Ga₀.₅Hf₀.₅O₁.₅N₀.₁₇ on GaN(0001)", "method": "The line-up is the mean of 10 stacks in r²SCAN, and the insulator's edges are the median of 6 vibrating cells in dielectric-dependent PBE0. All were quenched with the learned potential PET-MAD. The channel's edges are HSE06's, with spin–orbit coupling. The code is our DFT code, but for the channel's lattice and spin–orbit shift and the permittivity, which are VASP's. The interfaces are abrupt, with no interlayer. A stack has a gap if r²SCAN gives it over 0.3 eV at its one k-point. The others are averaged in, and the barriers are unsound if they are the majority. The optical permittivity is from r²SCAN in VASP.", "check_against_measurements": {"summary": "Barriers for holes were compared with 18 photoemission values from three groups, mostly of simple oxides on GaN. A change of insulator within one group's values was 0.63 eV off, against 1.03 eV for predicting no change, but among the metal oxides alone it was hardly better than predicting no change. Barriers for electrons failed the same check (1.6 eV off, no better than no change), and oxynitrides, the interface's own dipole and the other properties are unchecked.", "properties": {"barrier for holes": {"bar": "missed, with an error in a change of 0.63 eV, where 0.5 was allowed and predicting no change gives 1.03", "least_change_taken_as_resolved": "0.65 eV"}}, "failed": {"barrier for electrons": "an error in a change of 1.63 eV, against a bar of 0.50 and 1.60 for predicting no change"}}, "known_limit": "Against 12 measured cases on GaN and SiC, ten of this method's conduction edges were within about 0.8 eV, as often high as low. MgO's was about 3 eV too low, and that of an oxide of Al and Ti 1.5 eV too high. So a change in the barrier for electrons between insulators was no better than predicting none.", "caveats": ["By our own rule, a cell is partly crystallised if its cations' strongest Bragg peak is over half a perfect crystal's. Glassy ones have 0.15 to 0.4 of it, and some lie between.", "The hybrid's gaps of these glasses can miss those of real films by about 2 eV either way. Silica's is 9.9 eV against a measured 8.9 (Afanas'ev and Stesmans, 2000), and MgO's barriers on GaN are 2.3 eV for holes and 0.1 for electrons, against a measured 1.2 and 2.8 (Supardan and colleagues, 2019)."], "against_photoemission": "This very pair wasn't compared. In the check's Ga₂O₃ on GaN, the insulator's conduction edge over the channel's valence edge is 0.38 eV below one group's measured value, and the barrier for holes is within 0.1 eV of one group's measured value. In the check's HfO₂ on GaN, the barrier for holes is 0.31 eV above the median of 2 series of measurements (whose values span 1.3 eV). Nitrogen moves the valence edge, and this design may miss by another amount.", "percent_of_stacks_with_a_gap": 100.0, "channel_gap_ev": 3.154, "values": {"electron_barrier_ev": 1.286, "hole_barrier_ev": 0.601, "insulator_gap_ev": 5.041, "density_g_cm3": 7.235, "optical_permittivity": 3.989}, "standard_errors_of_sampling": {"electron_barrier_ev": 0.091, "hole_barrier_ev": 0.105, "insulator_gap_ev": 0.103, "density_g_cm3": 0.071, "optical_permittivity": 0.038}, "partly_crystallised_but_counted_with_the_rest": {"stacks": "0 of 10", "cells_of_the_glass": "0 of 6"}, "definitions": "The barrier for holes is the channel's valence edge less the insulator's, and that for electrons is the insulator's conduction edge less the channel's. By our own rule, the glass's valence edge passes over one filled level for every 20 anions, which in oxides usually puts it 0.2 to 0.7 eV under the highest, and with nitrogen can put it further. Its conduction edge passes over up to as many empty levels that are spread over fewer than ten atoms.", "run_times": ["r²SCAN and HSE06 on the channel's crystal in our DFT code (4 atoms): 11 s on 16 vCPUs (Intel Xeon).", "melt, quench and vibrations of the glass with PET-MAD, 6 runs (112 atoms): 1,540 to 2,683 s each on 4 vCPUs (AMD EPYC, Intel Xeon).", "r²SCAN relaxation of the glass in our DFT code, 6 runs (112 atoms): 340 to 745 s each on 16 vCPUs (AMD EPYC, Intel Xeon).", "levels of the glass in our DFT code, once with HSE06 and twice with dielectric-dependent PBE0, 6 runs (112 atoms): 468 to 1,020 s each on 16 vCPUs (AMD EPYC).", "melt and quench of the insulator on the channel with PET-MAD, 10 runs (294 atoms): 734 to 3,215 s each on 16 vCPUs (AMD EPYC, Intel Xeon).", "r²SCAN relaxation of the stack in our DFT code, 10 runs (384 atoms): 381 to 881 s each on 16 vCPUs (AMD EPYC, Intel Xeon)."]}